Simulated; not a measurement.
{"formula": "BaSrCa2Pt", "space_group": "P4/mmm", "property": "magnetic ground state among collinear orders", "method": {"name": "r²SCAN", "program": "dft", "known_error": "On metals with no moment on V to Ni or in an f shell in our tests, it told rightly whether a magnet has a net moment or is an antiferromagnet in 4 of 7, gave moments to 7 of 18 that have no magnetic order, and made weak magnets' moments several times too large. Its competing phases and elements may have used any of our builds. Put on one zero, their energies agreed within 0.13 meV per atom in nine of ten, but about one magnetic run in fifty ended in another state."}, "notes": ["The moments are spins alone, and a site's is that within a sphere whose radius is about 0.4 of its atom's shortest bond.", "The values with spin–orbit coupling rest on a further run, with no atom moved and the spins started along c. All the others leave it out."], "caution": "Some of these results are doubtful; see the notes after them.", "structure": {"cell": {"a": 5.799, "c": 6.027}, "sites": [["Ba", "1a", 0, 0, 0], ["Sr", "1c", 0.5, 0.5, 0], ["Ca", "2e", 0, 0.5, 0.5], ["Pt", "1d", 0.5, 0.5, 0.5]], "relaxed_in": "r²SCAN", "starting_structure": "a calculated one from the Alexandria database"}, "values": {"magnetic_order": "ferromagnetic", "kind_of_order_is_decided_in_this_method": true, "net_moment_μB_per_formula_unit": 0.59, "magnetisation_T": 0.034, "site_moments_μB": {"Ba": 0.18, "Pt": 0.09}, "spin_polarisation_at_fermi_level_percent": -36, "with_spin_orbit": {"sizes_of_spin_moments_μB": {"Ba": 0.23}, "net_spin_moment_μB_per_formula_unit": 0.88}, "without_it_on_the_same_k_points": {"sizes_of_spin_moments_μB": {"Ba": 0.23}, "net_spin_moment_μB_per_formula_unit": 0.87}, "list_of_orders": [{"order": "parallel spins", "energy_meV_per_magnetic_atom": 0}, {"order": "no moments", "energy_meV_per_magnetic_atom": 22}]}, "ground_state": {"method": "r²SCAN", "program": "dft", "energy_above_hull_meV_per_atom": 60}, "notes_on_the_results": {"notes": ["By their coarse meshes of k-points, the list's energies can be several meV off.", "The polarisation is averaged over about 0.1 eV, and is negative since it favours the minority spin.", "DFT often gives a metal weak moments that the real one lacks, so this one's may not be real.", "This is the lowest state found from six collinear starts. The list's distances and energies, per Ba, are from rougher runs with fewer k-points, on the structure relaxed from parallel spins. With the two compared states relaxed and with the full k-points, the best other state lies 14.1 meV per Ba higher.", "Its states at the Fermi level have no value with spin–orbit coupling, since the ground state and the further runs with it and without it don't all have the same net moment, which may or may not be the coupling's doing."]}}